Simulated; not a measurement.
{"formula": "Tl4CdI6", "space_group": "P4/mnc", "property": "the band gap in LAK, TASK, mTASK or HLE17, semilocal stand-ins for a hybrid", "method": {"name": "a meta-GGA made for gaps, starting from the crystal as relaxed in r²SCAN+rVV10", "program": "VASP 6.6.1", "settings": {"functional": "LAK"}, "run_in": "LAK", "in_general": "Each meta-GGA is self-consistent on the ground state's structure and magnetic order, without spin–orbit coupling. Against measured gaps, our mean signed errors for s–p semiconductors and for insulators over 4.5 eV were: TASK +0.1 and −0.5 eV, mTASK +0.4 and +0.5, LAK −0.2 and −2.4, HLE17 −0.3 and −1.7, and r²SCAN −0.6 and −2.5. All were low for oxides with empty d shells, and TASK averaged −0.7 in oxides and fluorides. VASP gives the levels, and our own scripts find the band edges. Any check in GPAW calls Libxc through a wrapper of our own for LAK and HLE17, and makes some of its PAW files afresh."}, "structure": {"cell": {"a": 9.102, "c": 9.706}, "sites": [["Tl", "8g", 0.1457, 0.6457, 0.25], ["Cd", "2a", 0, 0, 0], ["I", "4e", 0, 0, 0.2933], ["I", "8h", 0.1417, 0.3122, 0]], "relaxed_in": "r²SCAN+rVV10", "starting_structure": "a measured one from the Crystallography Open Database"}, "values": {"band_gap_in_LAK_in_eV": 2.55, "excess_of_the_least_direct_gap_over_the_band_gap_in_LAK_in_eV": 0}, "notes_on_the_results": {"notes": ["Band gap in LAK, by VASP, on the structure that r²SCAN+rVV10 gave: 2.55 eV, direct, at Γ.", "Band gap in r²SCAN+rVV10 itself, by our DFT code in the ground state: 2.32 eV, direct, at Γ."]}, "run_times": {"this_calculation": ["VASP, LAK ground state and band-edge search (22 atoms, 3×3×3 k-mesh): 18 min on 16 vCPUs (Intel Xeon)."]}}